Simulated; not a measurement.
{"formula": "SrMn3O(PO4)3", "space_group": "P2_1/m", "property": "orbital make-up of the electronic states", "method": {"name": "r²SCAN+U (U = 1.7 eV on Mn), with Löwdin's projections of the states", "program": "our DFT code", "known_error": "In our tests on eleven compounds of Cr to Ni, VASP's U, which acts on other orbitals than our DFT code's, gave the d states 1 to 9 points more of the valence edge, in one made the lowest empty state another band's, and moved the d states' centre up by up to 0.4 eV and the anion's p down by up to 0.6 in the five where those were compared, while another choice of orbitals often changes a share by 10 to 60% of itself."}, "notes": ["Our DFT code projects the states on free atoms' orbitals, made orthogonal by Löwdin's method, and our own script averages over energy, so counts and shares are approximate.", "A shell's centre is the mean energy of the middle 80% of its filled states, over all its element's atoms, and its marks are the means around their 10% and 90% points. Its count includes its share of the bonds, so a formally empty shell has one too.", "What a shell has below the lowest energy that is counted, as in the 2s bands of N, O and F, is left out, so its count can be short.", "Energies are from the valence-band top, and states are counted down to −12 eV. A shell may have gaps between its marks, so its centre is a mean and needn't be a level. Weight in a distant band can pull a mark far out, and the centre too.", "The U lowers the filled states of the shell that it acts on and raises the empty ones, so these figures depend on its size.", "The shares of the highest filled and the lowest empty state are means over any states that are degenerate with them. Those within 0.3 eV can differ, since a flatter band nearby can outweigh that state.", "The rest of the states lies in shells that aren't named, such as most elements' outer s, or in no orbital, as between the atoms. Most metals' empty p shells aren't projected on, so their neighbours' counts and shares take in part of that weight.", "The empty d shell of Sr is projected on for the shares, and not for the counts.", "The d shell of Sr is wide enough to take in part of the neighbours' states, so its weight in the filled states can be too high.", "The remaining notes are on the crystal's structure and ground state.", "In our tests on oxides, the gap in r²SCAN with a U missed measured ones by 0.5 eV on average, and was about as often too wide as too narrow.", "r²SCAN+U can choose the wrong magnetic order, or give one to a crystal that really has none."], "caution": "The crystal's structure or ground state is in some doubt; see the notes after the results.", "structure": {"cell": {"a": 7.44, "b": 6.25, "c": 10.416, "beta": 97.62}, "sites": [["Sr", "2e", 0.3401, 0.25, 0.8025], ["Mn", "2a", 0, 0, 0], ["Mn", "2e", 0.3182, 0.25, 0.2171], ["Mn", "2e", 0.7718, 0.25, 0.4293], ["P", "2e", 0.223, 0.25, 0.485], ["P", "2e", 0.6772, 0.25, 0.1068], ["P", "2e", 0.7745, 0.25, 0.7499], ["O", "2e", 0.0453, 0.25, 0.396], ["O", "2e", 0.1074, 0.25, 0.0884], ["O", "2e", 0.3826, 0.25, 0.404], ["O", "2e", 0.4841, 0.25, 0.0409], ["O", "2e", 0.6551, 0.25, 0.253], ["O", "2e", 0.8188, 0.25, 0.6118], ["O", "2e", 0.9507, 0.25, 0.844], ["O", "4f", 0.218, 0.5491, 0.9233], ["O", "4f", 0.2465, 0.058, 0.5815], ["O", "4f", 0.345, 0.5571, 0.2212]], "relaxed_in": "r²SCAN+U (U = 1.7 eV on Mn)", "starting_structure": "a guess, made by putting other elements into a known structure and scaling its cell"}, "values": {"filled_shells": {"Mn 3d": {"electrons_per_atom": 4.9, "centre_eV": -3.63, "lower_mark_eV": -6.2, "upper_mark_eV": -1.1}, "P 3p": {"electrons_per_atom": 1.0, "centre_eV": -5.74, "lower_mark_eV": -7.1, "upper_mark_eV": -3.0}, "O 2p": {"electrons_per_atom": 5.1, "centre_eV": -3.52, "lower_mark_eV": -7.0, "upper_mark_eV": -1.1}}, "shares_within_0.3_eV_of_the_valence_band_top_percent": {"O 2p": 61, "Mn 3d": 34, "P 3p": 1, "the rest": 4}, "shares_within_0.3_eV_of_the_conduction_band_bottom_percent": {"Mn 3d": 61, "O 2p": 28, "P 3p": 1, "the rest": 10}, "shares_of_the_highest_filled_state_percent": {"O 2p": 61, "Mn 3d": 36, "P 3p": 1, "the rest": 3}, "shares_of_the_lowest_empty_state_percent": {"Mn 3d": 62, "O 2p": 27, "P 3p": 1, "the rest": 10}}, "ground_state": {"method": "r²SCAN+U", "program": "our DFT code", "energy_above_hull_meV_per_atom": 5, "magnetic_order": "antiferromagnetic"}, "notes_on_the_results": {"notes": ["The remaining notes are on the crystal's structure and ground state.", "The electrons with a U may settle in several states, and this is the lowest that a search found in this cell."]}, "run_times": {"this_property": ["Our DFT code, r²SCAN+U single point with density of states, 2 runs (80 atoms, 60 k-points, 216-point k-mesh for the density of states, spin-polarised): 9.7 to 11 min each on 16 vCPUs (AMD EPYC).", "Of these, the runs added for the analysis of the shells (methods run: r²SCAN+U) used 2.6 vCPU-hours.", "Of these, the runs added for the analysis of the band edges (methods run: r²SCAN+U) used 3.0 vCPU-hours.", "A calculation may also rest on runs that weren't added for it."]}}